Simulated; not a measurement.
{"formula": "AlV4S8", "space_group": "F-43m", "property": "a calculation that gave no result", "of": "relaxed structure and ground state", "method": {"name": "r²SCAN", "program": "ABINIT 10.8.3", "in_general": "The crystal is relaxed with density functional theory in ABINIT, a plane-wave PAW code, using r²SCAN, a meta-GGA functional, with spin. DFT starts from a learned potential's guess (PET-MAD or PET-OMat) where that lies near the starting structure, and from the starting structure too where the guess goes far. A few collinear magnetic orders are tried wherever a moment survives, and the relaxation keeps the starting symmetry unless such an order lowers it. All this is at 0 K, for perfectly ordered crystals, without zero-point energy, spin–orbit coupling, a Hubbard U or long-range dispersion forces. ABINIT's PAW files are the JTH set, which was made with PBE."}, "notes": ["Its times may leave out other runs that it had begun."], "structure": {"relaxed_in": null, "starting_structure": "a calculated one from the Materials Project", "before_relaxation": {"space_group": "F-43m", "cell": {"a": 9.713}, "sites": [["Al", "4a", 0, 0, 0], ["V", "16e", 0.3944, 0.3944, 0.3944], ["S", "16e", 0.1354, 0.1354, 0.1354], ["S", "16e", 0.6293, 0.6293, 0.6293]]}}, "notes_on_the_results": {"notes": ["It was stopped before it finished."]}, "run_times": {"this_calculation": ["ABINIT, r²SCAN single point, 11 runs: from 80 s (13 atoms, 5×5×5 k-mesh, light settings) to 80 min (26 atoms, 64 k-points, spin-polarised, light settings) on 16 vCPUs, summing to 4.3 h.", "The learned potential PET-OMat, finite-difference Hessian to precondition DFT's relaxation, 3 runs: from 8 s (13 atoms) to 12 s (26 atoms) on 4 vCPUs (Intel Xeon), summing to 29 s.", "ABINIT, r²SCAN relaxation, 2 runs (spin-polarised): 17 min (13 atoms, 5×5×5 k-mesh, 4 steps) and 4.4 h (26 atoms, 75 k-points, 6 steps) on 16 vCPUs (AMD EPYC).", "ABINIT, r²SCAN relaxation, unfinished (26 atoms, 25 k-points, spin-polarised): 8.0 h on 16 vCPUs (AMD EPYC).", "ABINIT, r²SCAN single point, unfinished (26 atoms, 49 k-points, spin-polarised): 8.0 h on 16 vCPUs (AMD EPYC).", "Together these used 399 vCPU-hours."]}}